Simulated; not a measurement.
{"formula": "Cs2SnAs2O6", "space_group": "P-3m1", "property": "effective masses", "method": {"name": "r²SCAN without spin–orbit coupling or phonons, as the bare bands' conductivity masses, averaged over each edge's carriers at 300 K", "program": "The DFT code and BoltzTraP2 26.3.1", "known_error": "In our tests against HSE06 with spin–orbit coupling, r²SCAN's mean masses were 8% off for the electrons of 12 semiconductors and 13% off for the holes of nine, which were mostly too light."}, "notes": ["A carrier's mass is the harmonic mean over directions.", "The distance to the next band is the least at one k-point, among the states within 0.1 eV of the edge.", "The remaining notes are on the crystal's structure and ground state.", "The gap in r²SCAN is typically 20 to 30% too narrow, by our tests."], "structure": {"cell": {"a": 5.618, "c": 7.396}, "sites": [["Cs", "2d", "1/3", "2/3", 0.3854], ["Sn", "1a", 0, 0, 0], ["As", "2d", "1/3", "2/3", 0.9366], ["O", "6i", 0.171, 0.829, 0.8247]], "relaxed_in": "r²SCAN", "starting_structure": "a calculated one, made by putting other elements into a structure from the Materials Project or the Crystallography Open Database and relaxing it with the learned potential PET-OMat"}, "values": {"electron_mass_mₑ": 0.57, "electron_masses_by_direction_mₑ": {"in the ab plane": 0.39, "along c": 5.0}, "electron_density_of_states_mass_mₑ": 0.96, "effective_density_of_conduction_states_at_300_K_per_cm3": 2.4e+19, "conduction_bottom_at": "A", "distance_to_the_next_conduction_band_eV": 1.8, "hole_mass_mₑ": 2.7, "hole_masses_by_direction_mₑ": {"in the ab plane": 3.2, "along c": 2.0}, "hole_density_of_states_mass_mₑ": 6.9, "effective_density_of_valence_states_at_300_K_per_cm3": 4.5e+20, "valence_top_at": "H", "distance_to_the_next_valence_band_eV": 0.0}, "ground_state": {"method": "r²SCAN", "program": "dft", "energy_above_hull_meV_per_atom": 11, "magnetic_order": "none"}, "notes_on_the_results": {"notes": ["Two bands meet at the valence top, to within 5 meV."]}, "run_times": {"this_property": ["r²SCAN single point with band energies, 3 runs (11 atoms, 48 k-points): from 5 s (bands at 1 k-point) to 13 s (bands at 75 k-points) on 4 vCPUs (Intel Xeon), summing to 26 s.", "r²SCAN single point with band energies, 4 runs (11 atoms, 48 k-points): from 5 s (bands at 214 k-points) to 24 s (bands at 320 k-points) on 16 vCPUs, summing to 43 s.", "BoltzTraP2, band interpolation and Boltzmann transport (11 atoms, 3 bands, 497 irreducible k-points): 17 s on 4 vCPUs (AMD EPYC).", "Together these used 14 vCPU-minutes."]}}